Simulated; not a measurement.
{"formula": "CaCr2S4", "space_group": "Imma", "property": "magnetocrystalline anisotropy and orbital moments", "method": {"name": "r²SCAN with spin–orbit coupling, in the projected form, by second variation, without the spins' canting", "program": "dft", "known_error": "On insulators with first-row d³ or high-spin d⁵ ions in our tests, it missed the measured anisotropy by up to 0.35 meV per magnetic atom. On eight of those in the DFT code, second variation missed by up to 0.13 meV, which was half of that crystal's measured value, and gave the wrong sign for one with a tiny anisotropy. r²SCAN has no unique form for spins that can tilt. On 60 random magnets with small cells, in the DFT code but with older PAW data and coarser k-meshes, the spin–orbit part in its multicollinear form, which we trust less, differed from the projected form's by a median of 21%, and had the other sign for 6."}, "notes": ["The anisotropy is for 0 K, and includes the dipolar energy. We haven't tested the orbital moments against measurements.", "An element's sites are numbered as they come in the structure.", "The remaining notes are on the crystal's structure and ground state.", "r²SCAN can choose the wrong magnetic order, or give one to a crystal that really has none."], "caution": "Some of these results are doubtful; see the notes after them.", "structure": {"cell": {"a": 7.258, "b": 7.403, "c": 10.183}, "sites": [["Ca", "4a", 0, 0, 0], ["Cr", "4b", 0, 0, 0.5], ["Cr", "4c", 0.25, 0.25, 0.25], ["S", "8h", 0, 0.0277, 0.2642], ["S", "8i", 0.2209, 0.25, 0.4905]], "relaxed_in": "r²SCAN", "starting_structure": "a calculated one from the Alexandria database"}, "values": {"anisotropy_constant_MJ_per_m3": 0.0065, "anisotropy_energy_meV_per_magnetic_atom": 0.0028, "easy_axis": "b", "hard_axis": "c", "direction_is_clear_of_the_known_error": false, "spin_magnetisation_T": 0.51, "orbital_moments_μB": {"spins along b": {"Cr1": -0.017, "Cr2": -0.015}, "spins along a": {"Cr1": -0.016, "Cr2": -0.015}}}, "ground_state": {"method": "r²SCAN", "program": "dft", "energy_above_hull_meV_per_atom": 51, "magnetic_order": "ferromagnetic"}, "notes_on_the_results": {"notes": ["Spin–orbit coupling is added to the collinear state by second variation. In r²SCAN the spin moments within atomic spheres are Cr1 2.80, Cr2 2.83, S1 −0.06, S2 −0.06 μB. Without spin–orbit coupling, and on a rough k-mesh, the gap is about 1.1 eV.", "The easiest direction comes out as b. Spins along a cost 0.0028 meV per magnetic atom more, and along c, the hardest, 0.0041. The barrier between the first two is K = 0.0065 MJ/m³, to within about 0.0005 from the k-points and their smearing. K is less than semilocal functionals usually miss by in an insulator, so which direction is easier isn't settled.", "In meV per magnetic atom, the energy along a less that along b is made of +0.0038 from spin–orbit coupling in second variation and −0.0010 from the dipolar fields between the atoms (without a sample's shape). Half the change in each element's spin–orbit energy is Ca +0.0000, Cr +0.0026, S +0.0012. That splits what two elements cause together equally between them, and would add up to the first part if second order were exact.", "Orbital moments are means over a site's atoms, projected on orthogonalised (Löwdin) atomic orbitals, in second variation, and positive where parallel to the atom's spin.", "The anisotropy field 2|K|/M would be 0.0319 T and the hardness 0.18, but no field, magnetic hardness or energy product is given as a value, since K's sign isn't settled.", "The dipolar part is summed over the spin density of the run without spin–orbit coupling. It leaves out each atom's field on itself, taking an atom to be all the points that lie nearest to it. With touching spheres as the atoms, it would be −0.0013 meV per magnetic atom, in place of −0.0010.", "In its projected form, r²SCAN sees the spin density only along the direction that is being tested, so a tilt of the spins away from that direction has no exchange field. Symmetry lets the spins cant when they lie along some of these directions. The projected form leaves out the energy of that canting, which can exceed the whole anisotropy, and reverse its sign. Second variation in the multicollinear form, which includes canting but can also give an ion a false anisotropy, above all one of spin ½, would make the whole energy along a less that along b +0.0013 meV per magnetic atom, in place of +0.0028.", "The finest k-mesh has 360 points, with a smearing of 0.05 eV. The directions are compared by their free energies at that smearing. The PAW data and the cutoff, of 528 eV, are the defaults of the DFT code.", "The remaining notes are on the crystal's structure and ground state.", "The gap depends on the magnetic order: on the k-points of the final runs in r²SCAN, an order with opposed spins at +12.1 meV per Cr has a gap about 0.4 eV wider than the given order's.", "Without a U, the gap in r²SCAN of a compound with moments on an open d shell can be several times too narrow."]}, "run_times": {"this_property": ["r²SCAN single point (14 atoms, 45 k-points, spin-polarised): 17 s on 4 vCPUs (Intel Xeon).", "NumPy and SciPy, dipolar sum over the spin density: 14 s on 4 vCPUs (Intel Xeon).", "r²SCAN single point with force-theorem magnetic anisotropy, continued from the converged state, 2 runs (14 atoms, 45 k-points, 360-point k-mesh for the non-self-consistent bands, spin-polarised): 2.9 to 3.5 min each on 4 vCPUs (Intel Xeon).", "Together these used 28 vCPU-minutes."]}}